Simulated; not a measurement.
{"step": "Pt(CH3)2(CO)2* → Pt(CH3)2(CO)* + CO*", "face": "PtSi(011)", "about": "Part of a network of reactions for the thermal atomic layer deposition of PtSi on itself. The slab was cut from the crystal at rev-vdW-DF2's lattice (a = 5.657, b = 3.626, c = 5.967 Å), and is 8.2 Å thick, with its lowest 50% of atoms held and Si outermost. In rev-vdW-DF2 it had the lowest surface energy of 37 endings of 9 low-index faces that aren't polar, each in its smallest cell, at chemical potentials midway between those of the film's equilibria with its two neighbouring solids. In rev-vdW-DF2's tests of this slab with Cl, CO and an adatom, a finer k-mesh than the energies' moved an energy of adsorption by up to 0.02 eV (1.4%), and more held layers by 0.11 eV (9.7%), where the percentages are of those energies' mean size.", "method": "Plane-wave PAW DFT in our DFT code. rev-vdW-DF2 made the structures and vibrations, from starts that learned potentials proposed, and r²SCAN+rVV10, optB88-vdW and RPBE are single points on those structures. optB88-vdW is close kin to rev-vdW-DF2, so their agreement shows little, and RPBE has no dispersion, so it binds large fragments too weakly. A star marks what is adsorbed. Each fragment is alone in its cell on a clean face, where a film that grows is crowded and rough. Energies are electronic, with no zero-point energy unless they say so. The slab is Pt48Si48, with its lowest 48 atoms held, in a cell of 1.58 nm² by 25 Å, with a dipole correction. Its k-mesh is 2×2 shifted for structures and 2×2 shifted for energies, which are extrapolated from a Gaussian smearing of 0.2 eV. Each energy had a search for lower electronic states. rev-vdW-DF2's also tested for a magnet, and the other methods have spin only where it found one. Wavenumbers are with the slab held still, so by the reduced mass the stretch of a bond to one of its atoms is too low, by up to about half where that atom is much the lighter. Reactants and products are each at their lowest found, and apart, from runs that aren't among those timed here. For a metal complex that any cycle doses, a whole silane, H2, O2, O3 and N2O, that is only among the forms in which it lands from the gas. Free molecules and solids were relaxed in rev-vdW-DF2 too, in cells and meshes of their own, and each method has one cutoff for them and the slab. Atoms count as bonded within 1.22 times the sum of their covalent radii plus 0.1 Å, and hollows of different stacking aren't told apart.", "search": "The learned potential PET-MAD began 18 scans and 40 guesses with the bonds half made, and refined the lowest, which it also tried at 24 other places. Another learned potential climbed from 32 copies of the lowest tops. DFT tried 4 of the lowest paths, and a lower one may exist. Moves between sites and conformers are taken to be faster than the step. One calculator jumped between all these structures, which is the likely cause of any warning on its trajectory's energy.", "known_errors": ["Against 15 barriers of small molecules on Ru, Rh, Ir and NiAl, derived from measurements (three are those of functionals that match molecular beams, one of them RPBE), the mean absolute error was 0.41 eV (46% of the mean size) in rev-vdW-DF2, 0.50 (55%) in r²SCAN+rVV10, 0.35 (39%) in optB88-vdW and 0.16 (18%) in RPBE. On average rev-vdW-DF2 put the 7 from the gas 0.56 eV (77%) too low, the 5 splittings on the surface 0.29 eV (31%) too low and the 3 recombinations 0.28 eV (22%) too high. In rev-vdW-DF2, 29 differences between them of over 0.2 eV (0.87 on average) were 58% off, and 86% had the right sign. So rev-vdW-DF2 missed our pass mark (0.2 eV and 25%, with differences under 50% off and 85% right in sign). RPBE met it. Trends between faces are barely tested. No measured case had a halogen, a precursor or a large ligand, or was on Mo or a silicide.", "In all 26 whole reactions that were checked against tabulated enthalpies (of metal halides, carbonyls and RuO₄), all four methods put the way from the gaseous precursor to the film too far uphill, by a mean 1.6 to 1.9 eV a molecule (47% to 57% of the mean size). Their spread doesn't show this error, and how it's shared among the steps is unknown.", "A random 162 steps were searched again on PET-MAD alone, about three times as hard and from another seed. In rev-vdW-DF2 its top was over 0.1 eV lower (about 14% of a typical barrier) in 24, and that much higher in 11. Only 10 of the lower ones were converged saddles that lead to the products, and those were at most 0.5 eV lower.", "As a test of the program alone, VASP made r²SCAN+rVV10 single points on the same structures for 1099 steps of smaller fragments without spin. Its barriers differed from our DFT code's by a mean 0.004 eV (0.6% of their mean size), and by at most 0.03."], "outcome": "The top is a saddle that was converged on DFT's forces, with a negative curvature along its mode. DFT relaxations from its two sides gave the structures before and after it. Those could stop at 0.05 eV/Å, so either may be a shelf and no true minimum.", "top_above_the_reactants_eV": {"rev-vdW-DF2": 0.52, "r²SCAN+rVV10": 0.4, "optB88-vdW": 0.61, "RPBE": 0.62, "range": "0.22 eV, 41% of their mean size (0.21 eV without RPBE)"}, "top_above_the_free_molecule_eV": {"rev-vdW-DF2": -0.83, "r²SCAN+rVV10": -1.23, "optB88-vdW": -0.83, "RPBE": 0.42, "range": "1.65 eV, 199% of their mean size (0.40 eV without RPBE)", "signs": "differ, but only by RPBE's"}, "reaction_energy_eV": {"rev-vdW-DF2": 0.02, "r²SCAN+rVV10": -0.12, "optB88-vdW": 0.14, "RPBE": -0.05, "range": "0.26 eV, of values near zero (0.26 eV without RPBE)", "signs": "differ"}, "rates": {"about": "By transition-state theory, at kT/h over the highest in free energy of the top and the two sides, with no tunnelling, diffusion or count of equivalent paths. Where two fragments meet, a constant is per site, and is to be multiplied by both coverages. The adsorbate's atoms vibrate harmonically on a rigid slab, with imaginary modes and those under 50 cm⁻¹ raised to that, which understates the entropy of what is loosely bound.", "°C": [200, 300, 400], "forward": {"rev-vdW-DF2_zero_point_change_to_the_top_eV": -0.05, "rev-vdW-DF2_prefactor_over_the_top_at_300_°C_per_s": "4.9e+12", "log10_rate_constant_per_s": {"rev-vdW-DF2": [7.6, 8.5, 9.2], "r²SCAN+rVV10": [8.8, 9.5, 10.0], "optB88-vdW": [6.7, 7.8, 8.5], "RPBE": [6.5, 7.6, 8.4], "range": [2.3, 1.9, 1.6], "range_without_RPBE": [2.1, 1.7, 1.5]}}, "backward": {"rev-vdW-DF2_zero_point_change_to_the_top_eV": -0.04, "rev-vdW-DF2_prefactor_over_the_top_at_300_°C_per_s": "4.0e+11", "log10_rate_constant_per_s": {"rev-vdW-DF2": [6.7, 7.6, 8.2], "r²SCAN+rVV10": [6.4, 7.3, 8.0], "optB88-vdW": [7.0, 7.8, 8.4], "RPBE": [4.8, 6.0, 6.8], "range": [2.2, 1.8, 1.6], "range_without_RPBE": [0.6, 0.5, 0.4]}}, "from_the_gas": {"about": "Of an ideal gas that is trapped at every collision, and then either leaves or takes this step, on 15 sites a nm².", "collisions_per_site_and_s_at_10_Pa": [4800.0, 4400.0, 4000.0], "log10_chance_per_collision": {"rev-vdW-DF2": [0.0, 0.0, 0.0], "r²SCAN+rVV10": [0.0, 0.0, 0.0], "optB88-vdW": [0.0, 0.0, 0.0], "RPBE": [-9.7, -8.8, -8.2], "range": [9.7, 8.8, 8.2], "range_without_RPBE": [0.0, 0.0, 0.0]}}}, "in_rev-vdW-DF2": {"apart": {"Pt(CH3)2(CO)2*": "Pt to 1 Si; C to 1 Si", "Pt(CH3)2(CO)*": "Pt to 2 Pt and 2 Si", "CO*": "C to 1 Si"}, "along_the_path": {"before": {"eV_against_the_top_on_the_structures_mesh": -0.19, "parting_Pt1–C10_Å": 2.16, "bonded": "Pt to 1 Pt and 1 Si; C to 1 Si (×2)"}, "top": {"eV_against_the_top_on_the_structures_mesh": 0.0, "parting_Pt1–C10_Å": 2.47, "bonded": "Pt to 1 Pt and 1 Si; C to 1 Si (×2)"}, "after": {"eV_against_the_top_on_the_structures_mesh": -0.21, "parting_Pt1–C10_Å": 3.38, "bonded": "Pt to 1 Pt and 1 Si; C to 1 Si (×2)"}}, "at_the_top": {"bonds_to_the_slab_Å": {"Pt1–Si(s)": [2.63], "Pt1–Pt(s)": [2.9], "C2–Si(s)": [1.98], "C10–Si(s)": [1.89]}, "own_bonds_Å": {"Pt1–C2": 2.34, "Pt1–C6": 2.14, "Pt1–C10": 2.47, "C10–O11": 1.17, "Pt1–C12": 1.83, "C12–O13": 1.15}, "bader_charge_e": -0.99, "bader_charges_e": {"Pt1": 0.27, "C2": -0.73, "C6": -0.14, "C10": 0.45, "O11": -1.05, "C12": 1.05, "O13": -1.09}, "work_function_eV": {"clean": 5.07, "with_it": 4.71}, "d_band_centre_of_the_bonded_atoms_when_clean_eV": -3.52, "largest_move_of_a_slab_atom_Å": 0.12, "wavenumbers_cm-1": "75i 18i 33 45 49 69 82 95 111 140 201 246 254 323 341 383 402 425 462 479 528 568 720 737 803 1165 1220 1327 1369 1396 1419 1812 2026 2755 2929 2952 3044 3051 3071", "structure_Å": "Pt1 0.00 0.00 1.88; C2 -2.29 0.49 1.80; H3 -2.93 1.34 1.51; H4 -1.72 0.94 2.66; H5 -2.89 -0.34 2.19; C6 -0.51 -1.24 3.54; H7 0.33 -1.85 3.88; H8 -1.31 -1.89 3.17; H9 -0.87 -0.61 4.36; C10 0.69 2.36 1.75; O11 0.84 2.78 2.84; C12 1.77 -0.34 2.20; O13 2.87 -0.52 2.52; Pt(s) 0.52 0.43 -0.95; Si(s) -1.75 0.18 -0.08; Si(s) 0.70 2.73 -0.11"}}, "doubts": ["Some of these results are doubtful; see the notes after them."], "notes_on_the_results": {"doubts": ["On PET-MAD the molecule broke as it landed in 23 of 112 tries, so it probably also has a faster way to split than this one."]}, "run_times": ["a search for a fragment's poses with the learned potential PET-MAD (109 atoms): 2,418 s on 16 vCPUs (Intel Xeon).", "a search for a step's saddles with the learned potential PET-MAD (109 atoms): 2,084 s on 16 vCPUs (Intel Xeon).", "rev-vdW-DF2 search for a saddle and its ends in our DFT code, with the learned potential PET-MAD choosing the steps, 2 runs (109 atoms): 627 to 2,614 s each on 16 vCPUs (AMD EPYC).", "rev-vdW-DF2 relaxation of a slab in our DFT code (96 atoms): 43 s on 16 vCPUs (AMD EPYC).", "rev-vdW-DF2 single point on a slab in our DFT code, with a search for lower electronic states, 3 runs (96 to 109 atoms): 25 to 295 s each on 16 vCPUs (AMD EPYC).", "r²SCAN+rVV10 single point on a slab in our DFT code, with a search for lower electronic states, 2 runs (96 to 109 atoms): 137 to 422 s each on 16 vCPUs (AMD EPYC).", "optB88-vdW single point on a slab in our DFT code, with a search for lower electronic states, 2 runs (96 to 109 atoms): 42 to 169 s each on 16 vCPUs (AMD EPYC, Intel Xeon).", "RPBE single point on a slab in our DFT code, with a search for lower electronic states, 2 runs (96 to 109 atoms): 25 to 40 s each on 16 vCPUs (AMD EPYC).", "searches for saddles and their ends with a learned potential, and not DFT (109 atoms): 43 s on one shared H100.", "rev-vdW-DF2 force constants of an adsorbate by finite differences in our DFT code, 3 runs (109 atoms): 566 to 1,674 s each on 16 vCPUs (AMD EPYC, Intel Xeon)."]}